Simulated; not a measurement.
{"formula": "BaYCuO3", "space_group": "Cmcm", "property": "elastic stiffness", "method": {"name": "r²SCAN, from the stresses under strains of about 1% with the atoms relaxed, at 0 K", "program": "dft", "known_error": "In our tests of r²SCAN on semiconductors and insulators without moments, the bulk modulus was typically 6% from the measured one (167 crystals), and the shear modulus 4%, mostly too high (57)."}, "notes": ["The constants are the independent ones, in Voigt's notation, with x along a and y in the plane of a and b.", "The remaining notes are on the crystal's structure and ground state.", "r²SCAN binds monovalent Cu in oxides too weakly against divalent Cu and the metal, by about 0.1 eV for each Cu atom in our test against measurement. So it makes Cu₂O unstable against CuO and Cu, though the real one is stable.", "r²SCAN puts Cu's and Ag's filled d levels too high, so such a compound's gap is typically 0.8 to 1.5 eV too narrow, and can close."], "values": {"bulk_modulus_GPa": null, "shear_modulus_GPa": null, "young_modulus_GPa": null, "poisson_ratio": null, "elastically_stable": false, "elastic_constants_GPa": {"C11": 127, "C12": 17.1, "C13": 47.9, "C22": 55.6, "C23": 43.4, "C33": 225, "C44": -6.8, "C55": 39.7, "C66": 24.2}, "density_g_per_cm3": 5.49}, "structure": {"cell": {"a": 3.701, "b": 13.165, "c": 8.389}, "sites": [["Ba", "4c", 0, 0.3061, 0.25], ["Y", "4a", 0, 0, 0], ["Cu", "4c", 0, 0.606, 0.25], ["O", "4c", 0, 0.9373, 0.25], ["O", "8f", 0, 0.3902, 0.5354]], "relaxed_in": "r²SCAN", "starting_structure": "a calculated one from the Alexandria database"}, "ground_state": {"method": "r²SCAN", "program": "dft", "energy_above_hull_meV_per_atom": 83, "magnetic_order": "none"}, "notes_on_the_results": {"notes": ["The crystal is mechanically unstable, and has no moduli: the strain ε₄ lowers its energy."]}, "run_times": {"this_property": ["r²SCAN relaxation in a fixed cell for the elastic constants, 7 runs (12 atoms, 120 k-points): from 9 s (4 steps) to 18 s (5 steps) on 16 vCPUs, summing to 99 s."]}}